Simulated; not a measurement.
{"formula": "ReIn2H5", "space_group": "I4mm", "property": "Bader charges", "method": {"name": "r²SCAN+rVV10, with Bader's analysis of the density", "program": "our DFT code", "known_error": "In our tests on over 100 crystals, our DFT code's and VASP's mean charges of an element differed by 0.01 e in the median, and by about 0.3 e at most, in perchlorates, where our DFT code's match a calculation with all the electrons."}, "notes": ["A Bader charge is not an oxidation state: in a salt it's usually smaller, and in an alloy it also counts how the atoms share the space.", "Our own script averages the atoms' charges, and gives any maximum of the density on a bond between two like atoms of a non-metal or metalloid to those atoms.", "The values leave out spin–orbit coupling.", "The remaining notes are on the crystal's structure and ground state.", "The gap in r²SCAN+rVV10 is typically 20 to 30% too narrow, by our tests."], "values": {"mean_charges_e": {"Re": 0.25, "In": 0.64, "H": -0.3}, "mean_basin_volumes_Å3": {"Re": 17.2, "In": 25.2, "H": 7.9}}, "structure": {"cell": {"a": 5.148, "c": 8.077}, "sites": [["Re", "2a", 0, 0, 0], ["In", "4b", 0, 0.5, 0.0861], ["H", "2a", 0, 0, 0.2066], ["H", "8c", 0.1899, 0.1899, 0.879]], "relaxed_in": "r²SCAN+rVV10", "starting_structure": "a calculated one from the Alexandria database"}, "ground_state": {"method": "r²SCAN+rVV10", "program": "our DFT code", "energy_above_hull_meV_per_atom": 45, "magnetic_order": "none"}, "run_times": {"this_property": ["Our DFT code, r²SCAN+rVV10 single point with Bader charges (8 atoms, 7×7×7 k-mesh): 20 s on 4 vCPUs (Intel Xeon)."]}}